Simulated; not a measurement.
{"formula": "Mg4Pd5Pt4", "space_group": "I4/m", "property": "optical response and colour of a metal", "method": {"name": "r²SCAN", "program": "dft", "known_error": "In our tests on 21 metals, its reflectance near 633 nm missed the measured one by 4 percentage points in the median, but by 19 to 28 in copper, TiN and AuAl₂, and in an earlier test by 38 in VN."}, "notes": ["The spectrum is that of independent particles, without local fields or spin–orbit coupling. The free electrons' damping isn't calculated, but taken as 0.1 eV. The transitions between bands are smeared by 0.1 eV, and their lifetimes, which would smooth peaks and dips, are left out.", "A reflectance is a flat surface's at normal incidence, and the colour is that of its mirror reflection in daylight. They and ε are means over polarisations. The film is free-standing and has that mean ε, and the sunlight is AM1.5G. The sphere is far smaller than the wavelength, and a value for a range is a mean over photon energy.", "The lowest plasmon is taken as the first energy at which ε₁ rises through zero with an ε₂ under 2, or under 5 if that zero is sharp."], "structure": {"cell": {"a": 9.976, "c": 4.002}, "sites": [["Mg", "8h", 0.1409, 0.2272, 0], ["Pd", "2a", 0, 0, 0], ["Pd", "8h", 0.3078, 0.4529, 0], ["Pt", "8h", 0.0856, 0.6124, 0]], "relaxed_in": "r²SCAN", "starting_structure": "a calculated one from the Alexandria database"}, "values": {"unscreened_plasma_energy_of_free_electrons_eV": 3.48, "least_unscreened_plasma_energy_over_polarisations_eV": 3.35, "polarisation_of_plasmon_and_onset": "none, as they are those of the mean ε", "lowest_plasmon_eV": null, "interband_onset_eV": null, "reflectance_percent": {"450 nm": 57, "550 nm": 62, "633 nm": 64, "650 nm": 64}, "permittivity_at_633_nm": {"ε1": -8.8, "ε2": 21}, "interband_ε2": {"0.5 eV": 85, "0.75 eV": 62, "1 eV": 50, "1.25 eV": 36, "1.5 eV": 29, "2 eV": 20, "3 eV": 11, "5 eV": 5.5}, "plasmonic_quality_−ε1/ε2_at_633_nm": 0.42, "colour_CIELAB": {"L*": 83, "a*": 0, "b*": 4, "C*": 4}, "sunlight_absorbed_by_an_opaque_piece_percent": 35, "daylight_through_a_10_nm_film_percent": 23, "width_of_hyperbolic_range_eV": 0.0, "absorption_of_a_small_sphere_in_water_um2_per_um3": {"400 to 700 nm": 17, "700 to 1350 nm": 4.2}, "mean_interband_ε2_from_800_to_2500_nm": 50}, "ground_state": {"method": "r²SCAN", "program": "dft", "energy_above_hull_meV_per_atom": 43, "magnetic_order": "none"}, "notes_on_the_results": {"notes": ["The free electrons' plasma energy is 3.48 eV (3.4 across c and 3.7 along c). The mean ε₁ first rises through zero at 7.69 eV, but with an ε₂ of 3.0 that is too damped to count as a plasmon. With such a loss a zero counts only if its width is under a fifth of its energy, and this one's width is 7.03 eV. The mean ε has no plasmon up to 24 eV.", "The mean ε₂ of the transitions between bands is already over 1 at 0.3 eV, the lowest energy that is looked at, so no onset is given.", "At 633 nm, depending on the polarisation, it reflects 61% across c and 69% along c, a contrast of 8 points.", "The absorption of a small sphere of it in water has no strong, clear peak between 0.5 and 5 eV, but rises to 86 μm² per μm³ by 5 eV. The sphere's plasmon needs ε₁ near −3.5 and a small ε₂.", "From 7.67 eV to 7.72 eV, ε₁ is negative for one polarisation and positive for another. But to count as hyperbolic it has to be larger in size than ε₂ in both, and no such range is 0.05 eV wide. Within that stretch it comes nearest at 7.70 eV, where ε is 0.03 + 3.0i across c and −0.03 + 3.0i along c."]}, "run_times": {"this_property": ["r²SCAN single point with independent-particle optics (13 atoms, 324 k-points, 162-point k-mesh for the optics, 208 bands, k·p interpolation between the k-points): 2.1 min on 4 vCPUs (AMD EPYC)."]}}